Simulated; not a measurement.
{"formula": "TlPdCl6", "space_group": "C2/m", "property": "effective masses", "method": {"name": "r²SCAN+rVV10 without spin–orbit coupling or phonons, as the bare bands' conductivity masses, averaged over each edge's carriers at 300 K", "program": "The DFT code and BoltzTraP2 26.3.1"}, "notes": ["A carrier's mass is the harmonic mean over directions.", "The distance to the next band is the least at one k-point, among the states within 0.1 eV of the edge.", "Spin–orbit coupling on its heavy atoms can change the masses markedly.", "The moments are held in their order, which a real crystal may have lost at 300 K. Another order, even of nearly the same energy, can halve or double a heavy mass.", "Values are capped at 50 mₑ. A heavier mass is only rough, and the interpolation's noise can make it far too light.", "The magnetic cell is 4 times as large as the crystal's primitive cell. That folds the bands, so the next band can be the same one, brought from another wavevector.", "The remaining notes are on the crystal's structure and ground state.", "Without a U, the gap in r²SCAN+rVV10 of a compound with moments on an open d shell can be several times too narrow.", "r²SCAN+rVV10 can choose the wrong magnetic order, or give one to a crystal that really has none."], "caution": "Some of these results are doubtful; see the notes after them.", "values": {"electron_mass_mₑ": 3.2, "electron_masses_by_direction_mₑ": {"along [10−1]": 1.2, "along [101]": 7.1, "along b": "over 50"}, "electron_mass_within_layers_mₑ": 2.1, "electron_density_of_states_mass_mₑ": 7.0, "effective_density_of_conduction_states_at_300_K_per_cm3": 4.6e+20, "distance_to_the_next_conduction_band_of_its_spin_eV": 0.0, "hole_mass_mₑ": 5.4, "hole_masses_by_direction_mₑ": {"along [10−1]": 2.0, "at 2° from [101]": 20, "along b": "over 50"}, "hole_mass_within_layers_mₑ": 3.6, "hole_density_of_states_mass_mₑ": 13, "effective_density_of_valence_states_at_300_K_per_cm3": 1.2e+21, "distance_to_the_next_valence_band_of_its_spin_eV": 0.0}, "structure": {"cell": {"a": 6.301, "b": 10.39, "c": 6.27, "beta": 107.84}, "sites": [["Tl", "2a", 0, 0, 0], ["Pd", "2d", 0, 0.5, 0.5], ["Cl", "4i", 0.2438, 0, 0.7429], ["Cl", "8j", 0.2141, 0.3393, 0.7262]], "relaxed_in": "r²SCAN+rVV10", "starting_structure": "a calculated one from the Alexandria database"}, "ground_state": {"method": "r²SCAN+rVV10", "program": "dft", "energy_above_hull_meV_per_atom": 60, "magnetic_order": "antiferromagnetic", "kind_of_order_is_decided_in_this_method": false}, "notes_on_the_results": {"notes": ["Electrons: 1.25 mₑ along [10−1], 7.13 along [101] and 1700 along b, with a harmonic mean of 3.19. Within the layers the mass runs from 1.25 mₑ along [10−1] to 7.13 along [101], with a harmonic mean of 2.13. Their density-of-states mass, with all bands and valleys, is 6.97 mₑ. At the edge's own wavevector, the next band of its spin lies 0.02 eV higher. Among the states within 0.1 eV of the edge, that vertical distance falls to zero.", "Holes: 2.00 mₑ along [10−1], 19.6 at 2° from [101] and 400 along b, with a harmonic mean of 5.41. Within the layers the mass runs from 2.00 mₑ along [10−1] to 19.6 at 2° from [101], with a harmonic mean of 3.62. Their density-of-states mass, with all bands and valleys, is 12.9 mₑ. At the edge's own wavevector, the next band of its spin lies 0.08 eV lower. Among the states within 0.1 eV of the edge, that vertical distance falls to zero.", "HSE06 puts a band edge in another valley, so the masses may differ from these.", "The gap of these bands, 0.52 eV, is well under HSE06's, 1.14, so their edges may be other states than the real ones, or have other shapes.", "The remaining notes are on the crystal's structure and ground state.", "The magnetic order is undecided, since the lowest states are too close to rank with confidence.", "The gap depends on the order: in r²SCAN+rVV10 and on the same k-points, another state, with a net moment of 1.0 μB per formula unit, has a gap that is 0.06 eV narrower.", "The ground state's band edges weren't searched for again with spin–orbit coupling, so its gap with that may be too wide."], "on_the_method": {"known_error": "We have no test on magnets or on bands as narrow as its electrons' and holes', whose masses depend strongly on the functional, and whose real carriers often hop as small polarons."}}, "run_times": {"this_property": ["r²SCAN+rVV10 single point with band energies, 8 runs (32 atoms, 48 k-points, spin-polarised): from 34 s (bands at 2 k-points) to 5.5 min (bands at 160 k-points) on 16 vCPUs (Intel Xeon), summing to 24 min.", "BoltzTraP2, band interpolation and Boltzmann transport (32 atoms, 18 bands, 478 irreducible k-points): 4 s on 4 vCPUs (AMD EPYC).", "Together these used 6.5 vCPU-hours."]}}